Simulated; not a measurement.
{"material": "HfO2 with La on 6.25% of the cation sites and compensating vacancies on 1.56% of the O sites, as a (111) film at +3% biaxial strain", "wanted": "its permittivity, stiffness and piezoelectric constants", "series": ["Fluorite oxides with 2 La on cation sites and 1 anion vacancy, in a cell of 32 formula units, as a (111) film at +3% strain: the host changes", "HfO2 with 2 X on cation sites and 1 anion vacancy, in a cell of 32 formula units, as a (111) film at +3% strain: the element X changes", "HfO2 with 2 La on cation sites and 1 anion vacancy, in a cell of 32 formula units, as a (111) film: the strain changes"], "method": "Plane-wave PAW DFT in our DFT code, at 0 K, in a neutral periodic cell of 32 formula units, Hf30La2O63, with a smooth cutoff centred at 570 eV (510 in HSE06). Structures were searched with the learned potential PET-MAD, and relaxed on the forces of r²SCAN+rVV10. The cations are in one fixed quasi-random arrangement. Vacancies and guest anions are on the lowest sites that a search of each stress-free phase found. The search for the tetragonal phase leans against forms in which Hf and Zr lose their eighth bond, so such a form can lie lower. The film is a bulk cell with no surfaces, whose plane is held at this strain from the same composition's stress-free polar phase (positive is tensile). It can stretch and shear out of that plane. The other phases are clamped to that plane, each in the lowest of the orientations that fit it best. One that wasn't found may last in an orientation that fits less well. Values in r²SCAN, PBEsol and LDA are each relaxed again in that functional, on its own lattice. Gaps are between the last filled and the first empty level on four k-points that include Γ, after a search for lower electronic states, and HSE06's are on the r²SCAN+rVV10 structures. Optical permittivities and Born charges are by perturbation theory, on k-points that our DFT code refines. The ions' harmonic response, the stiffness and the Berry phases are by finite differences on the k-point (¼, ¼, ¼).", "definitions": "Permittivities are relative and at fixed strain, stiffnesses are at fixed field, and piezoelectric constants are the proper ones. All are those of one domain, with no part from moving walls, hopping defects or a change of phase. Axes 1, 2 and 3 are x, y and z, which lie along or near each cell's a, b and c. In the polar phase a is the long axis, and c points along the polarisation as counted from the fluorite structure. The tetragonal phase has a cell like the fluorite's, and its fourfold axis is that of its largest shift, which is usually a. d33f is along the normal of the film, with the plane across it clamped. A mean is a third of the trace. Stiffnesses are the slopes of the stress in the strained state, and C13 is that of σ3. The effective polar frequency is that at which one vibration with all the Born charges' strength would give the ions' part of the permittivity. The shifts are means along axis 3, for a field or a strain along it, and linearity is tested only there. Coordinations are Hoppe's effective ones.", "known_errors": ["Mean errors of r²SCAN+rVV10 against measurements at room temperature, with marks that were set beforehand: monoclinic and polar fluorites' static permittivity, 17% on 4 values (mark 25%); bulk yttria-stabilised zirconia's static permittivity, 21% on 4 values (mark 20%) and 44% on 1 change with doping, which misses; doped tetragonal and cubic films' static permittivity, 41% on 6 values (mark 25%), which misses; yttria-stabilised zirconia's optical permittivity, 9% on 1 value (mark 10%).", "For HfO2 and its alloys alone, the sizes were off by these amounts: static permittivity −31 to +145% (8 values).", "For ZrO2 and its alloys alone, the sizes were off by these amounts: static permittivity −11 to +27% (6 values); optical permittivity +9% (1 value).", "Laboratories differ by up to about half on these permittivities. Stiffnesses, piezoelectric constants, strained films and uncompensated vacancies weren't checked against measurements.", "Against denser k-meshes, in one or two doped cells, the semilocal permittivities, stiffnesses and e33 moved by 0.2% at most, and the shears' e by under 2%, but the one k-point splits tetragonal HfO2's two equal principal values by up to 6%.", "In 16 polar cells VASP, along our DFT code's patterns of shifts, differed on average by 2.9% in the ions' part of ε33, 3.7% in e33 and 0.6% in C33.", "In 3 doped hafnias, the standard deviation between two or three quasi-random arrangements was 0 to 2% in the monoclinic phase's mean static permittivity, 1 to 5% in the polar one's, 18 to 39% in the tetragonal one's and 7 to 43% in e33.", "In 5 doped zirconias, the standard deviation between two or three quasi-random arrangements was 0 to 1% in the monoclinic phase's mean static permittivity, 1 to 10% in the polar one's, 2 to 7% in the tetragonal one's and 3 to 32% in e33."], "doubts": ["Some of these results are doubtful; see the notes after them."], "phases": {"polar orthorhombic (Pca2₁)": {"mean_static_permittivity": {"r²SCAN+rVV10": 29.2, "PBEsol": 30.8, "LDA": 28.5}, "static_permittivity_normal_to_the_film": {"r²SCAN+rVV10": 26.7, "PBEsol": 28.7, "LDA": 26.5}, "static_permittivity_11_22_33": {"r²SCAN+rVV10": [21.8, 29.1, 36.6], "PBEsol": [23.0, 31.9, 37.6], "LDA": [22.5, 29.1, 34.0]}, "mean_optical_permittivity": {"r²SCAN+rVV10": 4.67, "PBEsol": 5.07, "LDA": 5.11}, "e33_C_per_m2": {"r²SCAN+rVV10": -2.44, "PBEsol": -2.48, "LDA": -2.02}, "e31_C_per_m2": {"r²SCAN+rVV10": -4.88, "PBEsol": -4.55, "LDA": -3.42}, "e32_C_per_m2": {"r²SCAN+rVV10": -3.13, "PBEsol": -3.02, "LDA": -2.54}, "e15_C_per_m2": {"r²SCAN+rVV10": -0.71, "PBEsol": -0.67, "LDA": -0.51}, "e24_C_per_m2": {"r²SCAN+rVV10": 0.58, "PBEsol": 0.64, "LDA": 0.72}, "d33f_pm_per_V": {"r²SCAN+rVV10": -0.72, "PBEsol": 0.28, "LDA": 0.48}, "C11_C22_C33_GPa": {"r²SCAN+rVV10": [167, 323, 334], "PBEsol": [167, 309, 318], "LDA": [250, 342, 349]}, "C23_C13_C12_GPa": {"r²SCAN+rVV10": [85, 26, 40], "PBEsol": [81, 27, 41], "LDA": [101, 66, 80]}, "C44_C55_C66_GPa": {"r²SCAN+rVV10": [75, 31, 78], "PBEsol": [70, 21, 69], "LDA": [76, 45, 82]}, "gap_eV": {"r²SCAN+rVV10": 4.06, "PBEsol": 3.58, "LDA": 3.56, "HSE06": 5.14}, "lattice_constants_A": {"r²SCAN+rVV10": [5.333, 5.114, 5.134], "PBEsol": [5.326, 5.115, 5.129], "LDA": [5.272, 5.07, 5.088]}, "no_value": {"r²SCAN": "It distorted past our own limits for counting it as that phase, or changed its variant. It ended 0.28 Å rms from the pure polar phase, with 4 atoms over 0.7 Å from its sites, and 33% of the way to the monoclinic phase."}, "what_explains_them_in_r²SCAN+rVV10": {"angles_deg": [92.1, 92.2, 91.9], "volume_per_cation_site_A3": 34.93, "density_g_per_cm3": 9.866, "by_element": {"La": {"coordination": 6.6, "bond_A": 2.413, "bader_charge_e": 2.15, "mean_born_charge_e": 4.25, "shift_against_O_pm_per_MV_per_cm": 1.62, "shift_against_O_pm_per_percent_of_strain": -2.56}, "Hf": {"coordination": 6.4, "bond_A": 2.135, "bader_charge_e": 2.73, "mean_born_charge_e": 5.18, "shift_against_O_pm_per_MV_per_cm": 1.43, "shift_against_O_pm_per_percent_of_strain": -1.55}, "O": {"coordination": 3.2, "bond_A": 2.143, "bader_charge_e": -1.37, "mean_born_charge_e": -2.6}}, "mean_stress_in_the_plane_GPa": 8.0, "anions'_mean_polar_shift_A": 0.23, "vacancies'_and_guest_anions'_sites": [{"what": "anion vacancy", "bonded_sites": ["Hf", "Hf", "La"], "nearest_dopant_A": 2.1}], "effective_polar_frequency_per_cm": 245, "ions'_part_of_the_permittivity_33": {"linear": 31.9, "between fields of ±1 MV/cm": 32.6}, "with_the_ions_clamped": {"e33_C_per_m2": 0.52, "C33_GPa": 415}, "ions'_part_of_e33_C_per_m2": {"linear": -2.96, "between strains of ±0.5%": -2.99}}}, "tetragonal (P4₂/nmc)": {"orientation": "It has its fourfold axis at about 55° to the film's normal.", "mean_static_permittivity": {"r²SCAN+rVV10": 33.3, "r²SCAN": 38.3, "PBEsol": 33.0, "LDA": 29.0}, "static_permittivity_normal_to_the_film": {"r²SCAN+rVV10": 22.3, "r²SCAN": 22.7, "PBEsol": 23.5, "LDA": 23.6}, "static_permittivity's_principal_values": {"r²SCAN+rVV10": [19.8, 24.3, 55.7], "r²SCAN": [19.7, 24.2, 71.0], "PBEsol": [21.0, 25.4, 52.6], "LDA": [21.8, 27.7, 37.6]}, "mean_optical_permittivity": {"r²SCAN+rVV10": 4.63, "r²SCAN": 4.6, "PBEsol": 5.02, "LDA": 5.08}, "gap_eV": {"r²SCAN+rVV10": 4.76, "r²SCAN": 4.83, "PBEsol": 4.24, "LDA": 4.06, "HSE06": 5.92}, "lattice_constants_A": {"r²SCAN+rVV10": [5.238, 5.15, 5.144], "r²SCAN": [5.259, 5.158, 5.16], "PBEsol": [5.229, 5.15, 5.141], "LDA": [5.179, 5.117, 5.093]}, "share_of_Hf_and_Zr_with_eight_bonds_of_those_that_vacancies_allow": {"r²SCAN+rVV10": 0.23, "r²SCAN": 0.15, "PBEsol": 0.23, "LDA": 0.19}, "what_explains_them_in_r²SCAN+rVV10": {"angles_deg": [91.6, 93.2, 92.6], "volume_per_cation_site_A3": 34.59, "density_g_per_cm3": 9.963, "by_element": {"La": {"coordination": 7.6, "bond_A": 2.434, "bader_charge_e": 2.16, "mean_born_charge_e": 4.21, "shift_against_O_pm_per_MV_per_cm": 1.65}, "Hf": {"coordination": 6.4, "bond_A": 2.126, "bader_charge_e": 2.73, "mean_born_charge_e": 5.16, "shift_against_O_pm_per_MV_per_cm": 2.09}, "O": {"coordination": 3.2, "bond_A": 2.136, "bader_charge_e": -1.37, "mean_born_charge_e": -2.59}}, "mean_stress_in_the_plane_GPa": 2.6, "anions'_mean_tetragonal_shift_along_a_b_c_A": [0.3, 0.04, 0.07], "vacancies'_and_guest_anions'_sites": [{"what": "anion vacancy", "bonded_sites": ["Hf", "Hf", "Hf", "Hf"], "nearest_dopant_A": 4.1}], "effective_polar_frequency_per_cm": 226, "ions'_part_of_the_permittivity_33": {"linear": 38.5, "between fields of ±1 MV/cm": 46.4}}}, "monoclinic (P2₁/c)": {"orientation": "It has its long axis (when stress-free) at about 55° to the film's normal, its twofold axis at about 55° to the film's normal and the normal within its obtuse angle.", "mean_static_permittivity": {"r²SCAN+rVV10": 19.4, "r²SCAN": 19.9, "PBEsol": 20.4, "LDA": 19.3}, "static_permittivity_normal_to_the_film": {"r²SCAN+rVV10": 19.3, "r²SCAN": 19.7, "PBEsol": 20.2, "LDA": 19.3}, "static_permittivity's_principal_values": {"r²SCAN+rVV10": [16.3, 19.7, 22.1], "r²SCAN": [16.5, 20.2, 23.0], "PBEsol": [16.9, 20.9, 23.3], "LDA": [16.2, 19.9, 21.9]}, "mean_optical_permittivity": {"r²SCAN+rVV10": 4.67, "r²SCAN": 4.63, "PBEsol": 5.06, "LDA": 5.09}, "gap_eV": {"r²SCAN+rVV10": 4.12, "r²SCAN": 4.19, "PBEsol": 3.64, "LDA": 3.58, "HSE06": 5.2}, "lattice_constants_A": {"r²SCAN+rVV10": [5.163, 5.341, 4.999], "r²SCAN": [5.186, 5.351, 5.015], "PBEsol": [5.16, 5.343, 4.994], "LDA": [5.108, 5.304, 4.95]}, "what_explains_them_in_r²SCAN+rVV10": {"angles_deg": [91.0, 95.8, 91.2], "volume_per_cation_site_A3": 34.27, "density_g_per_cm3": 10.054, "by_element": {"La": {"coordination": 6.1, "bond_A": 2.371, "bader_charge_e": 2.13, "mean_born_charge_e": 4.31, "shift_against_O_pm_per_MV_per_cm": 0.76}, "Hf": {"coordination": 6.6, "bond_A": 2.128, "bader_charge_e": 2.72, "mean_born_charge_e": 5.13, "shift_against_O_pm_per_MV_per_cm": 0.57}, "O": {"coordination": 3.3, "bond_A": 2.132, "bader_charge_e": -1.36, "mean_born_charge_e": -2.58}}, "mean_stress_in_the_plane_GPa": 0.8, "vacancies'_and_guest_anions'_sites": [{"what": "anion vacancy", "bonded_sites": ["Hf", "Hf", "La"], "nearest_dopant_A": 2.1}], "effective_polar_frequency_per_cm": 320, "ions'_part_of_the_permittivity_33": {"linear": 15.5, "between fields of ±1 MV/cm": 15.5}}}}, "changes": {"from": "HfO2 with La on 6.25% of the cation sites and compensating vacancies on 1.56% of the O sites, as a (111) film at 0% biaxial strain", "the polar phase's static permittivity normal to the film": {"r²SCAN+rVV10": 4.5, "PBEsol": 5.2, "LDA": 4.3, "methods_agree_on_the_sign": "yes"}, "the polar phase's e33, in C/m²": {"r²SCAN+rVV10": -1.03, "PBEsol": -1.13, "LDA": -0.53, "methods_agree_on_the_sign": "yes"}, "the polar phase's d33 with its plane clamped, in pm/V": {"r²SCAN+rVV10": 2.37, "PBEsol": 3.18, "LDA": 2.85, "methods_agree_on_the_sign": "yes"}, "the tetragonal phase's static permittivity normal to the film, with its fourfold axis at about 55° to the film's normal": {"r²SCAN+rVV10": -10.8, "r²SCAN": -11.2, "PBEsol": -13.0, "LDA": -10.5, "methods_agree_on_the_sign": "yes", "note": "In at least one method the other case's tetragonal cell is far from its pure phase."}}, "r²SCAN+rVV10_structure_of_the_polar_phase": {"cell_A": [[10.662, -0.166, -0.221], [-0.181, 10.223, -0.221], [-0.181, -0.166, 10.264]], "fractional_positions": {"La": "0.9914 0.9953 0.9959; 0.7545 0.5096 0.7543", "Hf": "0.9851 0.9896 0.5020; 0.0231 0.7482 0.7385; 0.0212 0.7532 0.2439; 0.9869 0.4868 0.0004; 0.9825 0.4893 0.4982; 0.0134 0.2617 0.7481; 0.0121 0.2616 0.2522; 0.7663 0.9923 0.7394; 0.7677 0.9998 0.2576; 0.7359 0.7682 0.0189; 0.7365 0.7608 0.4970; 0.7664 0.4944 0.2498; 0.7338 0.2558 0.0018; 0.7352 0.2556 0.5006; 0.4851 0.9851 0.9981; 0.4823 0.9905 0.4976; 0.4897 0.7567 0.7348; 0.5127 0.7542 0.2459; 0.4862 0.4850 0.0065; 0.4882 0.4862 0.5055; 0.5120 0.2465 0.7455; 0.5170 0.2544 0.2464; 0.2609 0.9964 0.7535; 0.2687 0.0006 0.2490; 0.2392 0.7533 0.0015; 0.2345 0.7616 0.4971; 0.2736 0.4908 0.7532; 0.2708 0.4958 0.2556; 0.2339 0.2634 0.0072; 0.2334 0.2574 0.5043", "O": "0.8357 0.8444 0.8672; 0.8898 0.8567 0.6264; 0.8559 0.8660 0.3815; 0.8775 0.8491 0.1385; 0.9505 0.5944 0.8257; 0.8325 0.6026 0.5555; 0.9357 0.5926 0.3150; 0.8118 0.5892 0.0503; 0.8691 0.3439 0.8812; 0.8888 0.3566 0.6208; 0.8559 0.3621 0.3749; 0.8874 0.3672 0.1309; 0.9271 0.0932 0.7976; 0.8133 0.0863 0.5631; 0.9351 0.0981 0.3300; 0.8127 0.1059 0.0931; 0.5968 0.8493 0.8822; 0.6274 0.8858 0.6259; 0.6057 0.8880 0.3782; 0.6353 0.9004 0.1297; 0.5922 0.6417 0.6042; 0.6834 0.6591 0.3223; 0.5762 0.6536 0.0802; 0.6032 0.3751 0.8817; 0.6284 0.3773 0.6176; 0.6111 0.3948 0.3734; 0.6366 0.3907 0.1258; 0.6771 0.1397 0.8325; 0.5748 0.1469 0.5809; 0.6773 0.1573 0.3271; 0.5657 0.1558 0.0766; 0.3554 0.8599 0.8714; 0.3798 0.8678 0.6202; 0.3555 0.8640 0.3714; 0.3929 0.8597 0.1220; 0.4550 0.5911 0.8344; 0.3388 0.6108 0.5932; 0.4363 0.6015 0.3409; 0.3293 0.5978 0.0853; 0.3579 0.3616 0.8810; 0.3886 0.3618 0.6307; 0.3585 0.3654 0.3834; 0.3867 0.3598 0.1327; 0.4305 0.0904 0.8297; 0.3223 0.1030 0.5849; 0.4332 0.0994 0.3320; 0.3190 0.0937 0.0773; 0.1202 0.8753 0.8636; 0.1372 0.8949 0.6193; 0.1070 0.8883 0.3771; 0.1492 0.8813 0.1322; 0.1951 0.6491 0.8257; 0.0823 0.6530 0.5713; 0.1841 0.6549 0.3257; 0.0717 0.6586 0.0707; 0.1150 0.3896 0.8801; 0.1403 0.3950 0.6292; 0.1105 0.3917 0.3798; 0.1394 0.4083 0.1283; 0.1741 0.1501 0.8371; 0.0715 0.1590 0.5763; 0.1827 0.1559 0.3301; 0.0787 0.1793 0.0893"}}, "notes_on_the_results": {"doubts": ["In every method the tetragonal cell has distorted with the cell's own period, and only 15 to 23% of the Hf and Zr that could have eight bonds keep them. That can halve its permittivity.", "The tetragonal phase's ions don't respond linearly to fields of ±1 MV/cm in r²SCAN+rVV10, so its linear values may hold only for much smaller ones."]}, "run_times": ["one phase's search with PET-MAD, and its r²SCAN+rVV10 relaxations in our DFT code, 3 runs (95 atoms): 858 to 1,391 s each on 4 vCPUs (AMD EPYC).", "one phase's search with PET-MAD, and its r²SCAN+rVV10 relaxations in our DFT code, 3 runs (95 atoms): 836 to 1,743 s each on 8 vCPUs (AMD EPYC).", "one phase's r²SCAN+rVV10 relaxations in our DFT code as a clamped film, with starts and steps from PET-MAD, 3 runs (95 atoms): 282 to 647 s each on 8 vCPUs (Intel Xeon).", "r²SCAN+rVV10 relaxations and responses to fields and strains, for 3 phases, in our DFT code (95 atoms): 8,520 s on 16 vCPUs (Intel Xeon Platinum 8488C).", "the phases relaxed again in r²SCAN, in our DFT code, with steps from PET-MAD (95 atoms): 319 s on 8 vCPUs (AMD EPYC).", "r²SCAN relaxations and responses to fields and strains, for 2 phases, in our DFT code (95 atoms): 1,316 s on 16 vCPUs (AMD EPYC).", "the phases relaxed again in PBEsol, in our DFT code, with steps from PET-MAD (95 atoms): 257 s on 8 vCPUs (AMD EPYC).", "PBEsol relaxations and responses to fields and strains, for 3 phases, in our DFT code (95 atoms): 2,963 s on 16 vCPUs (Intel Xeon).", "the phases relaxed again in LDA, in our DFT code, with steps from PET-MAD (95 atoms): 263 s on 8 vCPUs (AMD EPYC).", "LDA relaxations and responses to fields and strains, for 3 phases, in our DFT code (95 atoms): 1,413 s on 16 vCPUs (AMD EPYC).", "HSE06 single points in our DFT code, with a search for lower electronic states (95 atoms): 33 s on one H100."]}